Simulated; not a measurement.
{"formula": "BaZn", "space_group": "Pm-3m", "property": "phonon spectrum", "method": {"name": "harmonic phonons by finite displacements in r²SCAN", "program": "The DFT code for the forces and phonopy 4.13 for the interpolation, with our own scripts for the force constants and sums", "known_error": "In our tests on crystals that r²SCAN makes metals without moments, the entropy at 298 K was typically 2% from the measured one and at worst 13% too low (13 crystals), the highest optical frequency at Γ, without any longitudinal shift, typically 4% and at worst 14% (14), and the zone's boundary wasn't tested."}, "notes": ["The force constants are from frozen waves at 10 distinct wavevectors, on a superlattice that is at least 16 Å across.", "The electrons are smeared by 0.15 eV, which weakens any anomaly that comes from the Fermi surface.", "The sums over the modes are given whether or not the crystal survives to each temperature, and leave out anharmonicity, thermal expansion and the electrons' part.", "The k-points can move a metal's low modes far: in our tests a denser mesh raised one by half in one metal, and made a large imaginary one real in another.", "An instability that the Fermi surface causes between the calculated wavevectors could be missed, as could a weak one to a uniform strain.", "The Debye temperature is that of a Debye spectrum with the same mean frequency, and can lie far from the usual one, which rests on the sound waves.", "The dispersion's lines are in the reciprocal axes of the conventional cell, and run from Γ up to the wave that doubles the primitive cell. A point with * is interpolated, which is least sure for the lowest branches, and can make a real mode imaginary.", "The remaining notes are on the crystal's structure and ground state.", "A real form can lie above another if it is made at high pressure or temperature. DFT can also misrank two forms, as r²SCAN puts rutile above anatase, and hcp Co above bcc."], "caution": "The crystal's structure or ground state is in some doubt; see the notes after the results.", "values": {"has_imaginary_modes": false, "highest_frequency_cm-1": 100, "optical_frequencies_at_gamma_cm-1": [100, 100, 100], "frequencies_at_zone_boundary_cm-1": {"M": [38, 38, 49, 81, 81, 86], "X": [57, 57, 68, 82, 87, 87], "R": [60, 60, 60, 82, 82, 82]}, "dispersion_cm-1": {"(ζ, 0, 0)": {"ζ = 0": [0, 0, 0, 100, 100, 100], "ζ = 1/8*": [19, 19, 29, 98, 99, 99], "ζ = 1/4": [36, 36, 53, 92, 95, 95], "ζ = 3/8*": [50, 50, 65, 84, 90, 90], "ζ = 1/2": [57, 57, 68, 82, 87, 87]}, "(ζ, ζ, 0)": {"ζ = 0": [0, 0, 0, 100, 100, 100], "ζ = 1/8*": [24, 26, 43, 96, 97, 97], "ζ = 1/4": [38, 46, 72, 81, 91, 92], "ζ = 3/8*": [40, 50, 54, 83, 85, 87], "ζ = 1/2": [38, 38, 49, 81, 81, 86]}, "(ζ, ζ, ζ)": {"ζ = 0": [0, 0, 0, 100, 100, 100], "ζ = 1/8*": [30, 30, 51, 93, 96, 96], "ζ = 1/4": [53, 53, 65, 83, 88, 88], "ζ = 3/8*": [56, 62, 62, 79, 79, 79], "ζ = 1/2": [60, 60, 60, 82, 82, 82]}}, "density_of_states": {"bin_width_cm-1": 10, "percent_of_modes": [0, 0, 1, 4, 16, 14, 11, 12, 30, 12, 0]}, "mean_frequency_cm-1": 69, "mean_frequency_by_element_cm-1": {"Ba": 65, "Zn": 73}, "debye_temperature_of_the_mean_frequency_K": 132, "widest_gap_cm-1": 0, "zero_point_energy_meV_per_atom": 12.8, "vibrational_free_energy_meV_per_atom": {"50 K": 10, "100 K": 0, "200 K": -38, "298 K": -88, "600 K": -286, "1000 K": -609}, "vibrational_entropy_J_per_K_mol_atoms": {"50 K": 12.9, "100 K": 27.3, "200 K": 43.8, "298 K": 53.6, "600 K": 71.0, "1000 K": 83.7}, "isochoric_heat_capacity_J_per_K_mol_atoms": {"50 K": 18.0, "100 K": 22.9, "200 K": 24.4, "298 K": 24.7, "600 K": 24.9, "1000 K": 24.9}, "isochoric_specific_heat_at_298_K_J_per_g_K": 0.244, "mean_on_site_force_constant_N_per_m": {"Ba": 37, "Zn": 22}, "rms_displacement_along_one_axis_at_298_K_Å": {"Ba": 0.133, "Zn": 0.169}, "rms_displacement_along_one_axis_at_0_K_Å": {"Ba": 0.046, "Zn": 0.062}}, "structure": {"cell": {"a": 4.08}, "sites": [["Ba", "1a", 0, 0, 0], ["Zn", "1b", 0.5, 0.5, 0.5]], "relaxed_in": "r²SCAN", "starting_structure": "a calculated one from the Materials Project"}, "ground_state": {"method": "r²SCAN", "program": "dft", "energy_above_hull_meV_per_atom": 31, "magnetic_order": "none"}, "notes_on_the_results": {"notes": ["The zone's boundary is listed only where a wave doubles the cell. The softest mode there has 73% of its kinetic energy on Zn and 27% on Ba. Zn moves furthest.", "The spectrum has no gap wider than 6 cm⁻¹.", "The remaining notes are on the crystal's structure and ground state.", "Another structure of this formula, one built by analogy with a form of SrZn, in space group Pnma, lies 19 meV per atom below the crystal."]}, "run_times": {"this_property": ["r²SCAN single point (2 atoms, 3,456 k-points): 3 s on 4 vCPUs (AMD EPYC).", "r²SCAN single point, 11 runs: from 12 s (2 atoms, 3,456 k-points) to 60 s (8 atoms, 864 k-points) on 16 vCPUs (AMD EPYC), summing to 6.1 min.", "phonopy, phonon spectrum and thermal properties from given force constants (2 atoms): 2 s on 4 vCPUs (AMD EPYC).", "phonopy, phonon density of states from given force constants (2 atoms): 2 s on 4 vCPUs (AMD EPYC).", "phonopy, phonon dispersion from given force constants (2 atoms): 2 s on 4 vCPUs (AMD EPYC).", "Together these used 98 vCPU-minutes."]}}